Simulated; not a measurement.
{"formula": "BaPt2Cd4", "space_group": "P4_2/mnm", "property": "plasma frequency and Fermi velocity", "method": {"name": "r²SCAN", "program": "The DFT code and BoltzTraP2 26.3.1", "known_error": "In our tests on 28 metals, its plasma frequencies missed the measured ones by 13% in the median and were mostly too high, most of all in the magnets Fe and FeSn, at 1.7 and 2.6 times the measured."}, "notes": ["BoltzTraP2 interpolated the bands from 1134 irreducible k-points. The sums over the Fermi surface are at 300 K, without spin–orbit coupling. The plasma frequency is Drude's, unscreened. All electrons are taken to have one mean free path λ, which isn't calculated. Correlations that make electrons heavier are left out."], "structure": {"cell": {"a": 8.449, "c": 4.451}, "sites": [["Ba", "2a", 0, 0, 0], ["Pt", "4f", 0.2789, 0.2789, 0], ["Cd", "8i", 0.1584, 0.5888, 0]], "relaxed_in": "r²SCAN", "starting_structure": "a measured one from the Crystallography Open Database"}, "values": {"plasma_frequency_eV": 4.76, "rms_fermi_velocity_1e5_m_per_s": 7.87, "resistivity_times_mean_free_path_1e-16_ohm_m2": 18.0, "lowest_plasma_frequency_eV": 4.36, "highest_plasma_frequency_eV": 5.49, "resistivity_times_mean_free_path_along_best_axis_1e-16_ohm_m2": 13.4, "resistivity_times_mean_free_path_along_worst_axis_1e-16_ohm_m2": 21.8}, "ground_state": {"method": "r²SCAN", "program": "dft", "energy_above_hull_meV_per_atom": 0, "magnetic_order": "none"}, "notes_on_the_results": {"notes": ["The plasma frequency is 4.36 eV in the ab plane and 5.49 along c, with a root mean square of 4.76. On their own k-mesh, these sums have 0.32 states per eV and atom at the Fermi level.", "The resistivity times λ is 21.8 × 10⁻¹⁶ Ω m² in the ab plane and 13.4 along c, with a harmonic mean of 18.0."]}, "run_times": {"this_property": ["r²SCAN single point with band energies, 9 runs (14 atoms, 160 k-points): from 11 s (bands at 36 k-points) to 74 s (bands at 1,134 k-points) on 16 vCPUs (AMD EPYC), summing to 6.4 min.", "BoltzTraP2, band interpolation and Boltzmann transport, 5 runs (14 atoms, 7 bands): from 5 s (36 irreducible k-points) to 16 s (1,134 irreducible k-points) on 4 vCPUs (AMD EPYC), summing to 44 s.", "Together these used 1.7 vCPU-hours."]}}